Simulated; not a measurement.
{"material": "Cd(0001) on BaWO₄(001) (scheelite structure)", "family": "metal films on oxides and halides", "design": {"metal": "Cd(0001)", "substrate": "BaWO4(001)"}, "interface": "Cd(0001) on BaWO₄(001) (scheelite structure)", "metal_structure": "hcp", "model": "A clean film on a clean face, at 0 K. It is strained to a common cell with at least six of its atoms to a layer, and never to a smaller one or a multiple of that, even where the two lattices match, so it usually meets the face at many different sites. The work of adhesion is the work to part them, or twice the metal's surface energy if that is less. The contact angle follows from it by the Young–Dupré equation.", "method": "r²SCAN+rVV10 with PAW at 450 eV, in the DFT code. The learned potential PET-MAD searched for the face's reconstruction and the film's placing, and DFT relaxed the lowest that it found, with the ceramic's lower half held and the film's outer layers rigid. There is no dipole correction. Each material's crystal and surface energy, and an insulator's band edges, were calculated once beforehand, and aren't among this design's timed runs.", "check_against_measurements": {"summary": "The work of adhesion was compared with published wetting, mostly read at second hand (Harding 1970, Ogino 1973, Li 1992, Gladkikh 2015, and others). Nearly all is of liquid drops, whose works were divided by 0.78, the median ratio of the liquids' measured tensions to the calculated surface energies. On 46 pairs, changes were 0.73 J/m² off, against 0.84 for predicting none, but changes of substrate alone were no better than predicting none, and Fe, Co and Ni on silica came out about 1 J/m² too low. So the least change is supported only for a change of metal. A single contact angle, fitted to all pairs, does better, at 0.60. Pairs that reacted in the laboratory were left out, though some are allowed here, such as Ti on MgO. The angle was not scored, and the height and the barrier are unchecked. Three pairs that were found later, on Y₂O₃ and BaTiO₃, were missed by 0.4 to 0.6 J/m², and leave those figures nearly as they are. Only 16 of the listed crystals were compared, so the rest are unchecked, as are films of Sb, Bi and compounds.", "properties": {"work of adhesion": {"bar": "missed, with an error in a change of 0.73 J/m² where at most 0.45 was allowed, and 73% of signs right where 80% were needed", "least_change_taken_as_resolved": "0.8 J/m²"}}, "failed": {"a work of adhesion's change between two substrates": "an error in a change of 0.68 J/m², against a bar of 0.45 and 0.60 for predicting no change"}}, "known_limit": "The work to part is the strained film's, while the metal's surface energy is the unstrained one. The contact angle, the cap on the work of adhesion and any interface energy therefore mix the two, and may be biased where the strain changes the film's area by over 5%, as it does in this cell. The size of that bias wasn't calculated.", "warnings": ["There is no Hubbard U, and no spin unless the metal is a magnet, so electrons that pass to the oxide's cations are poorly described."], "work_of_adhesion_J_per_m2": 0.38, "work_to_part_J_per_m2": 0.38, "work_to_part_before_sides_relax_J_per_m2": 0.41, "work_to_part_by_PET_MAD_J_per_m2": 0.21, "contact_angle_degrees": 101, "metal_surface_energy_J_per_m2": 0.46, "ceramic_surface_energy_mean_of_both_faces_J_per_m2": 0.58, "first_layer_above_highest_ceramic_atom_angstrom": 2.79, "first_layer_to_nearest_ceramic_atom": {"Cd–O": {"least_angstrom": 2.68, "mean_angstrom": 3.29}, "Cd–Ba": {"least_angstrom": 3.85, "mean_angstrom": 4.33}, "Cd–W": {"least_angstrom": 3.87, "mean_angstrom": 4.46}}, "in_the_top_angstrom_of_a_cell_of_the_bare_face": "2 O and 1 Ba", "area_angstrom2": 126.1, "film_principal_strains": [0.0698, 0.0295], "angle_as_laid_between_film_shortest_in_plane_bond_and_face_shortest_repeat_degrees": 14.0, "k_mesh": [2, 2, 1], "electron_barrier_with_HSE06_edges_eV": 1.88, "ceramic_HSE06_gap_on_its_mesh_eV": 6.33, "barrier_range_over_the_middle_atoms_eV": 0.17, "barrier_definition": "The bulk's HSE06 conduction edge, lined up on the electrostatic potential at the slab's middle atoms, less the slab's r²SCAN+rVV10 Fermi level. The range is the span of those atoms' line-ups. That span is between single sites of a thin, relaxed slab, and isn't the mean's error. In 173 test designs the innermost atoms alone moved the mean by at most about 0.25 eV.", "bulk_HSE06_and_r2SCAN_edges_seconds_on_16_CPUs": 168, "crystals": ["BaWO₄ is indexed in I41/a, with a = 5.615 Å, c = 12.570 Å, as DFT relaxed it. It started from the Materials Project's entry mp-19048, which PET-MAD relaxed first."], "structure_relaxed_by_PET_MAD": {"cell_angstrom": [[11.23, 0.0, 0.0], [0.0, 11.23, 0.0], [0.0, 0.0, 33.191]], "elements": ["O", "O", "O", "O", "O", "O", "O", "O", "Ba", "Ba", "Ba", "Ba", "W", "W", "W", "W", "O", "O", "O", "O", "O", "O", "O", "O", "O", "O", "O", "O", "O", "O", "O", "O", "Ba", "Ba", "Ba", "Ba", "W", "W", "W", "W", "O", "O", "O", "O", "O", "O", "O", "O", "O", "O", "O", "O", "O", "O", "O", "O", "Ba", "Ba", "Ba", "Ba", "W", "W", "W", "W", "O", "O", "O", "O", "O", "O", "O", "O", "O", "O", "O", "O", "O", "O", "O", "O", "Ba", "Ba", "Ba", "Ba", "W", "W", "W", "W", "O", "O", "O", "O", "O", "O", "O", "O", "Cd", "Cd", "Cd", "Cd", "Cd", "Cd", "Cd", "Cd", "Cd", "Cd", "Cd", "Cd", "Cd", "Cd", "Cd", "Cd", "Cd", "Cd", "Cd", "Cd", "Cd", "Cd", "Cd", "Cd", "Cd", "Cd", "Cd", "Cd", "Cd", "Cd", "Cd", "Cd", "Cd", "Cd", "Cd", "Cd", "Cd", "Cd", "Cd", "Cd", "Cd", "Cd", "Cd", "Cd", "Cd", "Cd", "Cd", "Cd", "Cd", "Cd", "Cd", "Cd", "Cd", "Cd", "Cd", "Cd", "Cd", "Cd", "Cd", "Cd"], "positions_angstrom": [[4.816, 1.609, 5.5], [4.816, 7.224, 5.5], [10.431, 1.609, 5.5], [10.431, 7.224, 5.5], [0.796, 4.017, 5.501], [0.796, 9.631, 5.501], [6.411, 4.017, 5.501], [6.411, 9.631, 5.501], [2.811, -0.0, 6.404], [2.811, 5.615, 6.404], [8.426, -0.0, 6.404], [8.426, 5.615, 6.404], [0.002, 2.81, 6.517], [0.002, 8.425, 6.517], [5.617, 2.81, 6.517], [5.617, 8.425, 6.517], [4.321, 3.636, 7.463], [4.321, 9.251, 7.463], [9.936, 3.636, 7.463], [9.936, 9.251, 7.463], [1.304, 1.982, 7.453], [1.304, 7.596, 7.453], [6.919, 1.982, 7.453], [6.919, 7.596, 7.453], [4.326, 0.741, 8.534], [4.326, 6.356, 8.534], [9.941, 0.741, 8.534], [9.941, 6.356, 8.534], [1.295, 4.875, 8.536], [1.295, 10.49, 8.536], [6.91, 4.875, 8.536], [6.91, 10.49, 8.536], [2.808, 2.806, 9.549], [2.808, 8.421, 9.549], [8.423, 2.806, 9.549], [8.423, 8.421, 9.549], [0.001, 11.229, 9.524], [0.001, 5.614, 9.524], [5.616, 11.229, 9.524], [5.616, 5.614, 9.524], [0.719, 1.291, 10.527], [0.719, 6.906, 10.527], [6.333, 1.291, 10.527], [6.333, 6.906, 10.527], [4.896, 4.324, 10.527], [4.896, 9.938, 10.527], [10.511, 4.324, 10.527], [10.511, 9.938, 10.527], [2.095, 4.349, 11.79], [2.096, 9.955, 11.777], [7.718, 4.316, 11.81], [7.711, 9.931, 11.788], [3.512, 1.297, 11.8], [3.51, 6.91, 11.813], [9.135, 1.268, 11.774], [9.133, 6.879, 11.798], [-0.004, 2.802, 12.656], [0.009, 8.416, 12.66], [5.609, 2.805, 12.683], [5.621, 8.412, 12.682], [2.804, 11.231, 12.788], [2.803, 5.619, 12.808], [8.427, 11.218, 12.781], [8.429, 5.601, 12.81], [1.517, 0.748, 13.785], [1.518, 6.368, 13.81], [7.125, 0.724, 13.771], [7.13, 6.345, 13.799], [4.102, 4.867, 13.791], [4.105, 10.489, 13.775], [9.713, 4.845, 13.808], [9.708, 10.457, 13.776], [1.47, 3.606, 14.819], [1.513, 9.226, 14.849], [7.1, 3.563, 14.915], [7.087, 9.118, 14.955], [4.13, 2.077, 14.952], [4.129, 7.632, 14.901], [9.722, 1.971, 14.816], [9.76, 7.607, 14.821], [-0.011, -0.022, 15.878], [0.0, 5.603, 15.902], [5.619, -0.013, 15.874], [5.611, 5.593, 15.895], [2.758, 2.851, 15.809], [2.818, 8.455, 15.802], [8.426, 2.733, 15.791], [8.456, 8.337, 15.81], [3.415, 4.14, 16.857], [3.575, 9.697, 16.814], [9.224, 3.9, 16.874], [9.232, 9.549, 16.838], [1.968, 1.638, 16.824], [2.038, 7.269, 16.88], [7.693, 1.473, 16.798], [7.809, 7.032, 16.845], [8.166, 6.454, 19.314], [10.419, 8.54, 19.608], [9.768, 11.63, 19.738], [9.08, 14.678, 19.414], [13.383, 7.585, 19.407], [12.665, 10.631, 19.731], [12.033, 13.718, 19.616], [11.23, 5.521, 19.82], [16.359, 6.977, 19.741], [15.626, 9.915, 19.537], [15.023, 12.87, 19.694], [14.272, 4.591, 19.335], [18.649, 9.417, 19.673], [18.038, 12.368, 19.561], [17.326, 15.319, 19.716], [9.427, 5.054, 22.245], [11.692, 7.273, 22.304], [10.928, 10.248, 22.338], [10.224, 13.31, 22.315], [14.655, 6.485, 22.269], [13.939, 9.458, 22.271], [13.207, 12.481, 22.279], [12.486, 15.485, 22.322], [17.704, 5.822, 22.311], [16.921, 8.796, 22.286], [16.212, 11.763, 22.32], [15.462, 14.765, 22.23], [8.679, 8.03, 22.231], [7.952, 11.068, 22.288], [18.48, 14.054, 22.268], [8.229, 6.248, 24.906], [10.474, 8.494, 24.906], [9.726, 11.488, 24.906], [8.977, 14.483, 24.906], [13.469, 7.745, 24.906], [12.72, 10.74, 24.906], [11.972, 13.734, 24.906], [11.223, 5.499, 24.906], [16.464, 6.997, 24.906], [15.715, 9.991, 24.906], [14.966, 12.986, 24.906], [14.218, 4.751, 24.906], [18.71, 9.242, 24.906], [17.961, 12.237, 24.906], [17.212, 15.232, 24.906], [9.476, 5.0, 27.691], [11.722, 7.246, 27.691], [10.974, 10.241, 27.691], [10.225, 13.235, 27.691], [14.717, 6.498, 27.691], [13.968, 9.492, 27.691], [13.22, 12.487, 27.691], [12.471, 15.481, 27.691], [17.711, 5.749, 27.691], [16.963, 8.743, 27.691], [16.214, 11.738, 27.691], [15.465, 14.732, 27.691], [8.728, 7.995, 27.691], [7.979, 10.989, 27.691], [18.46, 13.984, 27.691]]}, "structure_relaxed_by_DFT": {"cell_angstrom": [[11.23, 0.0, 0.0], [0.0, 11.23, 0.0], [0.0, 0.0, 33.191]], "elements": ["O", "O", "O", "O", "O", "O", "O", "O", "Ba", "Ba", "Ba", "Ba", "W", "W", "W", "W", "O", "O", "O", "O", "O", "O", "O", "O", "O", "O", "O", "O", "O", "O", "O", "O", "Ba", "Ba", "Ba", "Ba", "W", "W", "W", "W", "O", "O", "O", "O", "O", "O", "O", "O", "O", "O", "O", "O", "O", "O", "O", "O", "Ba", "Ba", "Ba", "Ba", "W", "W", "W", "W", "O", "O", "O", "O", "O", "O", "O", "O", "O", "O", "O", "O", "O", "O", "O", "O", "Ba", "Ba", "Ba", "Ba", "W", "W", "W", "W", "O", "O", "O", "O", "O", "O", "O", "O", "Cd", "Cd", "Cd", "Cd", "Cd", "Cd", "Cd", "Cd", "Cd", "Cd", "Cd", "Cd", "Cd", "Cd", "Cd", "Cd", "Cd", "Cd", "Cd", "Cd", "Cd", "Cd", "Cd", "Cd", "Cd", "Cd", "Cd", "Cd", "Cd", "Cd", "Cd", "Cd", "Cd", "Cd", "Cd", "Cd", "Cd", "Cd", "Cd", "Cd", "Cd", "Cd", "Cd", "Cd", "Cd", "Cd", "Cd", "Cd", "Cd", "Cd", "Cd", "Cd", "Cd", "Cd", "Cd", "Cd", "Cd", "Cd", "Cd", "Cd"], "positions_angstrom": [[4.816, 1.609, 5.5], [4.816, 7.224, 5.5], [10.431, 1.609, 5.5], [10.431, 7.224, 5.5], [0.796, 4.017, 5.501], [0.796, 9.631, 5.501], [6.411, 4.017, 5.501], [6.411, 9.631, 5.501], [2.811, -0.0, 6.404], [2.811, 5.615, 6.404], [8.426, -0.0, 6.404], [8.426, 5.615, 6.404], [0.002, 2.81, 6.517], [0.002, 8.425, 6.517], [5.617, 2.81, 6.517], [5.617, 8.425, 6.517], [4.321, 3.636, 7.463], [4.321, 9.251, 7.463], [9.936, 3.636, 7.463], [9.936, 9.251, 7.463], [1.304, 1.982, 7.453], [1.304, 7.596, 7.453], [6.919, 1.982, 7.453], [6.919, 7.596, 7.453], [4.326, 0.741, 8.534], [4.326, 6.356, 8.534], [9.941, 0.741, 8.534], [9.941, 6.356, 8.534], [1.295, 4.875, 8.536], [1.295, 10.49, 8.536], [6.91, 4.875, 8.536], [6.91, 10.49, 8.536], [2.808, 2.806, 9.549], [2.808, 8.421, 9.549], [8.423, 2.806, 9.549], [8.423, 8.421, 9.549], [0.001, 11.229, 9.524], [0.001, 5.614, 9.524], [5.616, 11.229, 9.524], [5.616, 5.614, 9.524], [0.719, 1.291, 10.527], [0.719, 6.906, 10.527], [6.333, 1.291, 10.527], [6.333, 6.906, 10.527], [4.896, 4.324, 10.527], [4.896, 9.938, 10.527], [10.511, 4.324, 10.527], [10.511, 9.938, 10.527], [2.097, 4.356, 11.749], [2.095, 9.962, 11.736], [7.715, 4.328, 11.766], [7.714, 9.94, 11.751], [3.515, 1.286, 11.754], [3.516, 6.897, 11.766], [9.138, 1.261, 11.729], [9.135, 6.87, 11.748], [-0.0, 2.805, 12.68], [0.005, 8.42, 12.683], [5.61, 2.808, 12.711], [5.621, 8.417, 12.711], [2.804, 11.231, 12.764], [2.805, 5.62, 12.784], [8.429, 11.223, 12.759], [8.428, 5.604, 12.782], [1.517, 0.75, 13.754], [1.515, 6.375, 13.772], [7.126, 0.727, 13.742], [7.127, 6.348, 13.763], [4.106, 4.873, 13.762], [4.106, 10.493, 13.747], [9.716, 4.847, 13.77], [9.714, 10.467, 13.748], [1.496, 3.644, 14.749], [1.507, 9.248, 14.783], [7.118, 3.602, 14.838], [7.093, 9.156, 14.892], [4.128, 2.056, 14.884], [4.109, 7.612, 14.828], [9.723, 1.966, 14.752], [9.732, 7.578, 14.743], [-0.009, -0.008, 15.913], [-0.001, 5.615, 15.918], [5.621, -0.004, 15.908], [5.615, 5.606, 15.928], [2.771, 2.864, 15.75], [2.809, 8.458, 15.741], [8.434, 2.754, 15.729], [8.452, 8.342, 15.751], [3.442, 4.127, 16.804], [3.575, 9.692, 16.748], [9.23, 3.908, 16.814], [9.259, 9.528, 16.779], [1.96, 1.674, 16.771], [2.03, 7.293, 16.828], [7.689, 1.507, 16.735], [7.79, 7.067, 16.793], [8.238, 6.36, 19.46], [10.453, 8.501, 19.638], [9.764, 11.565, 19.714], [9.056, 14.584, 19.505], [13.438, 7.64, 19.476], [12.695, 10.65, 19.697], [12.034, 13.695, 19.642], [11.262, 5.487, 19.761], [16.416, 6.972, 19.708], [15.655, 9.923, 19.585], [15.028, 12.908, 19.674], [14.254, 4.638, 19.449], [18.659, 9.338, 19.664], [18.033, 12.312, 19.596], [17.303, 15.274, 19.687], [9.437, 5.035, 22.176], [11.708, 7.272, 22.213], [10.943, 10.249, 22.231], [10.227, 13.297, 22.219], [14.663, 6.483, 22.181], [13.957, 9.476, 22.202], [13.21, 12.482, 22.197], [12.476, 15.484, 22.241], [17.704, 5.787, 22.217], [16.93, 8.76, 22.212], [16.222, 11.744, 22.22], [15.461, 14.761, 22.162], [8.696, 8.009, 22.175], [7.97, 11.031, 22.21], [18.462, 14.012, 22.205], [8.215, 6.269, 24.707], [10.461, 8.515, 24.707], [9.712, 11.509, 24.707], [8.964, 14.504, 24.707], [13.456, 7.766, 24.707], [12.707, 10.761, 24.707], [11.958, 13.755, 24.707], [11.21, 5.52, 24.707], [16.45, 7.018, 24.707], [15.701, 10.012, 24.707], [14.953, 13.007, 24.707], [14.204, 4.772, 24.707], [18.696, 9.263, 24.707], [17.947, 12.258, 24.707], [17.199, 15.252, 24.707], [9.463, 5.021, 27.492], [11.709, 7.267, 27.492], [10.96, 10.262, 27.492], [10.211, 13.256, 27.492], [14.703, 6.518, 27.492], [13.955, 9.513, 27.492], [13.206, 12.508, 27.492], [12.457, 15.502, 27.492], [17.698, 5.77, 27.492], [16.949, 8.764, 27.492], [16.201, 11.759, 27.492], [15.452, 14.753, 27.492], [8.714, 8.016, 27.492], [7.966, 11.01, 27.492], [18.446, 14.005, 27.492]]}, "run_times": ["search of a film's placings with PET-MAD (156 atoms): 116 s on 16 vCPUs (AMD EPYC).", "r²SCAN+rVV10 relaxation of a slab, 5 runs (60 to 156 atoms): 70 to 632 s each on 16 vCPUs (AMD EPYC, Intel Xeon).", "r²SCAN+rVV10 levels of a slab (156 atoms): 112 s on 16 vCPUs (AMD EPYC)."]}